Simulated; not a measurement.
{"subject": "Diffusion of one Sb adatom on bare ZrN(100)", "series": ["Adatoms on bare ZrN(100), in which the adatom changes", "Sb adatoms on bare faces of compounds and semiconductors, in which the substrate changes"], "substrate": "The cell has Zr₃₆N₃₆ and one adatom, in 9.71 × 9.71 Å at 90°, and is 22.4 Å high. The slab was cut from the bulk crystal, with 4 atomic layers. The lowest 2 are held at the bulk's places. Its lattice constants are r²SCAN+rVV10's. The clean slab was relaxed in each semilocal method, also from one random shake, which found nothing lower by over 0.02 eV.", "method": {"r²SCAN+rVV10": "Plane-wave PAW in the DFT code, with a cutoff of 510 eV (the middle of a smooth one), 3 × 3 k-points centred on Γ, Gaussian smearing of 0.15 eV extrapolated to zero, and a dipole correction. Spin is collinear, with a free moment. Each site and saddle is converged to 0.03 eV/Å on DFT's own forces, and each saddle's DFT curvature along its path is negative or nearly zero, unless a doubt says otherwise. Forces had an SCF tolerance of 1e-6 eV an atom, which is looser than the default. Each energy had the default, and the program's search for lower electronic states.", "rev-vdW-DF2": "Converged in the same way in the same cell, with a cutoff of 510 eV. Its points began at r²SCAN+rVV10's, and it had no search of its own for other sites or paths.", "RPBE": "Converged in the same way in the same cell, with a cutoff of 510 eV. Its points began at r²SCAN+rVV10's, and it had no search of its own for other sites or paths.", "search": "The learned potential PET-MAD-S v1.6.0, corrected to this case's 12 r²SCAN+rVV10 points, proposed the structures. From 6 unlike places it found 1 site and traced 1 path between sites. Exchange with the surface's atoms isn't covered. Every energy here is DFT's, but which sites a saddle joins, and the stability of each point in other directions, rest on that corrected potential.", "left_out": "The energies have no zero-point or thermal part, and no spin–orbit coupling. The cell is neutral, and the surface has no defects but those named."}, "known_errors": ["Against 87 measured barriers on flat faces, mostly of metals, r²SCAN+rVV10's median error is 26% (0.08 eV), more often too high than too low, which misses our mark of 20%. Between cases that share an adatom or a substrate and differ by over 0.1 eV, it has the right order in 169 of 186 pairs, with a mean error of 47% of the mean difference. The measurements have errors too, and those of different laboratories sometimes differ severalfold. Only 9 of them aren't on metals (Ge(001), Si(001), TiO2(110), graphene), and there the median error is 31% (0.09 eV), or 26% in PBEsol.", "Against 26 measured adsorption energies of metal atoms, nearly all on metals, r²SCAN+rVV10's median error is 26% (0.53 eV; always guessing the measured median gives 15%), and it binds too strongly in 21. That misses our mark of 10%.", "A harder search from other starts, begun on another potential, was made for 19 random cases of this sort (4 slower ones, on the less symmetric faces above all, had not ended, and may do worse). It changed 1 of 18 barriers by over 0.03 eV (+0.12 eV), and 3 more had a value in only one of the searches. Rearranged structures are only met by chance, and it met one over 0.1 eV below the usual search's lowest in 4 of those cases. In one its lowest site was 0.1 eV (3%) lower.", "Thicker or wider slabs of this sort weren't tried with an adatom."], "meanings": "An adsorption energy is from the clean slab and the free atom, and is negative where the atom binds. A barrier for hopping is the highest saddle on the lowest route that was found from the adatom's lowest site to a copy of it, less that site's energy. A structure counts as rearranged, and not as a site, if an atom of the slab has left its place, or if the adatom lies over 2 Å below where it would touch the slab from above (by covalent radii).", "doubts": ["Some of these results are doubtful; see the notes after them."], "energies_eV": {"barrier for hopping, in the easiest direction": {"r²SCAN+rVV10": 0.849, "rev-vdW-DF2": 0.952, "RPBE": 0.715}, "adsorption energy": {"r²SCAN+rVV10": -3.509, "rev-vdW-DF2": -3.403, "RPBE": -2.616}}, "agreement_between_methods": ["The barrier for hopping spans 0.237 eV among these 3 methods, or 28% of their mean size.", "The adsorption energy spans 0.893 eV among these 3 methods, or 28% of their mean size.", "They agree on the sign of each energy that more than one of them gives."], "rates_per_second": {"about": "At 25, 100, 250 and 400 °C, for crossing one copy of that saddle from the site that its barrier counts from, by transition-state theory with no tunnelling or recrossing. Every method takes r²SCAN+rVV10's prefactors, which treat the adatom alone, on a held slab, as a quantum harmonic oscillator. The prefactors haven't been checked against measurements, and an error of 0.1 eV in a barrier changes a rate 49-fold at 25 °C and 5.6-fold at 400 °C.", "hopping, in the easiest direction": {"prefactor": "3.7e12, 3.7e12, 3.7e12, 3.7e12 (from vibrations of 2.3, 2.3 and 5.0 THz at the site, and 2.1 and 3.5 THz across the saddle)", "r²SCAN+rVV10": "1.7e-2, 1.3e1, 2.4e4, 1.6e6", "rev-vdW-DF2": "3.0e-4, 5.1e-1, 2.5e3, 2.7e5", "RPBE": "3.1e0, 8.2e2, 4.8e5, 1.6e7", "fastest_over_slowest": "1.0e4, 1.6e3, 1.9e2, 59"}}, "routes_in_r²SCAN+rVV10": {"barrier for hopping, in the easiest direction": "Routes of this height span the whole plane. On the corrected potential one of them has 1 move, of 3.2 Å, and advances by (-3.2, 0.0) Å."}, "sites_and_saddles_in_r²SCAN+rVV10": {"lowest site": {"nearest_neighbours_A": "1 N at 2.17, 4 Zr at 3.13", "height_over_the_clean_slab's_outermost_atom_A": 2.0, "most_displaced_atom_of_the_slab": "N, by 0.17 Å", "adatom's_Bader_charge_e": -0.49, "adatom's_Hirshfeld_moment_muB": 0.0, "change_in_the_work_function_eV": 0.69, "atoms_around_the_adatom_A": "Sb 0.00 0.00 0.00; N 0.00 0.00 -2.17; Zr -1.66 -1.66 -2.06; Zr 1.66 -1.66 -2.06; Zr -1.66 1.66 -2.06; Zr 1.66 1.66 -2.06; N -3.25 0.00 -2.04; N 0.00 -3.25 -2.04; N 0.00 3.25 -2.04; N 3.25 0.00 -2.04"}, "saddle of the hop": {"energy_over_the_lowest_site_eV": 0.849, "nearest_neighbours_A": "2 Zr at 2.98", "height_over_the_clean_slab's_outermost_atom_A": 2.55, "most_displaced_atom_of_the_slab": "Zr, by 0.18 Å", "adatom's_Bader_charge_e": -0.84, "adatom's_Hirshfeld_moment_muB": 0.77, "cell's_moment_muB": 0.78, "change_in_the_work_function_eV": 1.58, "adatom's_rough_share_of_the_motion_along_the_path": 0.98, "atoms_around_the_adatom_A": "Sb 0.00 0.00 0.00; Zr 0.00 1.62 -2.51; Zr 0.00 -1.62 -2.51; N 1.71 0.00 -2.69; N -1.71 0.00 -2.69; N 1.61 3.23 -2.56; N 1.61 -3.23 -2.56; N -1.61 3.23 -2.56; N -1.61 -3.23 -2.56"}}, "clean_surface": {"work_function_eV": {"r²SCAN+rVV10": 2.27, "rev-vdW-DF2": 2.72, "RPBE": 2.16}, "top_layer's_d_band_centre_from_the_Fermi_level_eV": {"r²SCAN+rVV10": {"Zr": 1.39}}}, "free_atom": {"moment_muB": {"r²SCAN+rVV10": 3.0, "rev-vdW-DF2": 3.0, "RPBE": 3.0}}, "notes_on_the_results": {"doubts": ["For the lowest site, saddle of the hop and clean slab, the program warned in r²SCAN+rVV10 that some electron density remains in the middle of the vacuum.", "For the lowest site, saddle of the hop and clean slab, the program warned in rev-vdW-DF2 that some electron density remains in the middle of the vacuum.", "For the lowest site, saddle of the hop and clean slab, the program warned in RPBE that some electron density remains in the middle of the vacuum."]}, "run_times": ["r²SCAN+rVV10 relaxation of a clean slab (72 atoms): 314 s on 16 vCPUs (AMD EPYC).", "search for sites and paths on the learned potential PET-MAD-S v1.6.0 (73 atoms): 54 s on 8 vCPUs (Intel Xeon).", "r²SCAN+rVV10 single points that steer the search in the DFT code, 2 runs (73 atoms): 10 to 24 s each on one H100.", "search for sites and paths on the learned potential PET-MAD-S v1.6.0, corrected to the DFT points so far, 2 runs (73 atoms): 97 to 130 s each on 8 vCPUs (Intel Xeon).", "r²SCAN+rVV10 points that settle a minimum, and its search for lower states, in the DFT code (73 atoms): 49 s on one H100.", "r²SCAN+rVV10 points that settle a saddle, and its search for lower states, in the DFT code (73 atoms): 84 s on one H100.", "r²SCAN+rVV10 single point of a clean slab, with the search for lower states, in the DFT code (72 atoms): 300 s on 16 vCPUs (AMD EPYC).", "r²SCAN+rVV10 states of a free atom in the DFT code (1 atoms): 122 s on 8 vCPUs (AMD EPYC).", "r²SCAN+rVV10 single points for the adatom's vibrations in the DFT code, 2 runs (73 atoms): 22 to 40 s each on one H100.", "rev-vdW-DF2 relaxation of a clean slab, 2 runs (72 atoms): 18 to 188 s each on 16 vCPUs (AMD EPYC).", "rev-vdW-DF2 single point of a clean slab, with the search for lower states, in the DFT code (72 atoms): 168 s on 16 vCPUs (AMD EPYC).", "rev-vdW-DF2 states of a free atom in the DFT code (1 atoms): 109 s on 8 vCPUs (Intel Xeon).", "rev-vdW-DF2 points that settle a minimum, and its search for lower states, in the DFT code (73 atoms): 42 s on one H100.", "rev-vdW-DF2 points that settle a saddle, and its search for lower states, in the DFT code (73 atoms): 40 s on one H100.", "RPBE relaxation of a clean slab, 2 runs (72 atoms): 15 to 161 s each on 16 vCPUs (AMD EPYC).", "RPBE single point of a clean slab, with the search for lower states, in the DFT code (72 atoms): 232 s on 16 vCPUs (AMD EPYC).", "RPBE states of a free atom in the DFT code (1 atoms): 24 s on 8 vCPUs (Intel Xeon).", "RPBE points that settle a minimum, and its search for lower states, in the DFT code (73 atoms): 42 s on one H100.", "RPBE points that settle a saddle, and its search for lower states, in the DFT code (73 atoms): 35 s on one H100."]}